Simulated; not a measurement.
{"formula": "Cs4NpS4", "space_group": "I-42m", "property": "magnetic ground state among collinear orders", "method": {"name": "r²SCAN+rVV10", "program": "dft", "known_error": "On compounds of Ce, Yb and the actinides in our tests, it told rightly whether a magnet has a net moment or is an antiferromagnet in 29 of 41, and gave moments to 30 of 43 that have no magnetic order."}, "notes": ["The moments are spins alone, and a site's is that within a sphere whose radius is about 0.4 of its atom's shortest bond.", "The values with spin–orbit coupling rest on a further run, with no atom moved and the spins started along c. All the others leave it out. A small change in an actinide's spin doesn't show that the coupling matters little.", "A partly filled 5f shell has several states in r²SCAN, and a calculation can end in one that is up to 0.1 eV per atom above the lowest, with another gap and another ranking of the magnetic orders.", "The moments on neptunium are the spins alone, without the orbital moment, which opposes the spin and is usually as large or larger. The real moments on neptunium, and their order, may be quite different, or they may vanish.", "r²SCAN puts the filled 5f levels of neptunium too high and the empty ones too low, so the real gap may be much wider than r²SCAN's.", "With spin–orbit coupling a gap in r²SCAN+rVV10 is usually too narrow, so it needn't be nearer the real one than the gap without."], "caution": "Some of these results are doubtful; see the notes after them.", "values": {"magnetic_order": "antiferromagnetic", "kind_of_order_is_decided_in_this_method": false, "net_moment_μB_per_formula_unit": 0.0, "site_moments_μB": {"Np": [2.8, -2.8], "S": [0.05, -0.05]}, "with_spin_orbit": {"sizes_of_spin_moments_μB": {"Np": 2.64}}, "without_it_on_the_same_k_points": {"sizes_of_spin_moments_μB": {"Np": 2.79}}, "list_of_orders": [{"order": "the ground state's order (spins opposed in half of the Np–Np pairs at 7.11 Å and half at 8.62 Å)", "energy_meV_per_magnetic_atom": -391}, {"order": "spins opposed in all of the Np–Np pairs at 7.11 Å and half at 8.62 Å", "energy_meV_per_magnetic_atom": -391}, {"order": "spins opposed in none of the Np–Np pairs at 7.11 Å and all at 8.62 Å", "energy_meV_per_magnetic_atom": -390}, {"order": "parallel spins", "energy_meV_per_magnetic_atom": 0}]}, "structure": {"cell": {"a": 7.094, "c": 14.093}, "sites": [["Cs", "8i", 0.1938, 0.1938, 0.3551], ["Np", "2a", 0, 0, 0], ["S", "8i", 0.2041, 0.2041, 0.108]], "relaxed_in": "r²SCAN+rVV10", "starting_structure": "a calculated one from the Alexandria database"}, "ground_state": {"method": "r²SCAN+rVV10", "program": "dft", "energy_above_hull_meV_per_atom": 72}, "notes_on_the_results": {"notes": ["By their coarse meshes of k-points, the list's energies can be several meV off.", "The magnetic order is undecided, since the states that were compared may fill their orbitals differently. The values are for the one that ends lowest. Spins are opposed in half of the Np–Np pairs at 7.09 Å and in half at 8.65 Å. The spins form alternating (101) layers, 6.3 Å apart. With its spins parallel, the net moment is 3.00 μB per formula unit, which counts the spin outside the spheres too.", "This is the lowest state found from five collinear starts. The list's distances and energies, per Np, are from rougher runs with fewer k-points, on the structure relaxed from parallel spins. With the two compared states relaxed and with the full k-points, this state lies 9.1 meV per Np below parallel spins. The list leaves out the state without moments, which lies at +2084.", "Started afresh as the opposed orders were, parallel spins lie at −376 meV per Np too, with another filling of the orbitals. So the differences from parallel spins in the list aren't couplings of the spins, and the order is in doubt.", "In its magnetic order, a distortion strains the crystal by up to 0.3% and shifts atoms by up to 0.02 Å, which is averaged out in the structure that is given."]}}